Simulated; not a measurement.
{"formula": "YOCl", "space_group": "R-3m", "property": "lattice thermal conductivity", "of": {"temperature_K": 600}, "method": {"name": "the phonons' Boltzmann equation with three-phonon, four-phonon and isotope scattering, and wave-like tunnelling between branches, on forces from r²SCAN+rVV10", "program": "The DFT code, phono3py 4.13 and FourPhonon 1.3, with our own scripts for the force constants", "known_error": "In our test of r²SCAN+rVV10 near 300 K on 14 crystals of layers or chains, and none of molecules, it was typically a factor of 1.4 from the measured value, and mostly too high."}, "notes": ["The crystal is taken as perfectly ordered, and any mixing of its elements on one kind of site, as in a solid solution, would usually lower the conductivity, and greatly if their masses differ widely.", "The conductivity is a mean over directions, for the perfect lattice as it is at 0 K, whether or not that survives to this temperature.", "The force constants were fitted to the forces in 124 randomly displaced supercells, with Born charges found by perturbation theory with r²SCAN.", "Across weak bonds the value is the least sure: in three layered crystals, other random supercells moved it by 11 to 24%, and the ratio of the best direction to the worst by up to 37%.", "The strongest bonds set the cubic forces' share, which says little of a loosely held atom.", "The carriers' medians are weighted by the heat that each mode carries, and that of the free path needn't be the product of the other two. These medians follow whichever modes still carry the heat, so more scattering can raise them.", "The carriers' speed along a direction is only its part that way, and the figures that name no direction are of the mean.", "Branches are counted from the lowest at each wavevector.", "The phonons' mesh has 2,025 wavevectors, and a listed mode's share of the heat is that of all its equivalent wavevectors together. The modes nearest Γ also stand for the longer waves that the mesh misses, so their shares, and those of the lowest frequencies, depend on the mesh.", "Tunnelling between branches is in the conductivity, and is left out of the shares of the heat and of the medians.", "The grains' walls are taken to scatter every phonon. The values by axis within one grain have the bulk crystal's tunnelling.", "Wavevectors q are in the reciprocal axes of the conventional cell.", "The remaining notes are on the crystal's structure and ground state.", "The gap in r²SCAN+rVV10 is typically 20 to 30% too narrow, by our tests."], "values": {"conductivity_W_per_m_K": 6.3, "conductivity_by_axis_W_per_m_K": {"a": 9.0, "b": 9.0, "c": 0.86}, "isotopically_pure_conductivity_W_per_m_K": 6.3, "conductivity_in_100_nm_grains_W_per_m_K": 4.7, "conductivity_by_axis_within_one_100_nm_grain_W_per_m_K": {"a": 6.7, "b": 6.7, "c": 0.58}, "frequency_below_which_heat_is_carried_in_100_nm_grains_cm-1": {"50%": 95, "90%": 174}, "percent_of_heat_by_the_lowest_three_branches_in_100_nm_grains": 81, "lattice_thermal_diffusivity_mm2_per_s": 3.0, "isochoric_heat_capacity_MJ_per_m3_K": 2.07, "heat_carriers": {"median_free_path_nm": 21, "median_speed_km_per_s": 3.1, "median_lifetime_ps": 6.4, "percent_of_heat_capacity_that_carries_half_the_heat": 2.6}, "heat_carriers_along_the_best_direction": {"median_speed_km_per_s": 2.7, "median_lifetime_ps": 6.3, "percent_of_heat_capacity_that_carries_half_the_heat": 1.7}, "heat_carriers_along_the_worst_direction": {"median_speed_km_per_s": 1.8, "median_lifetime_ps": 31, "percent_of_heat_capacity_that_carries_half_the_heat": 0.06}, "frequency_below_which_heat_is_carried_cm-1": {"50%": 76, "90%": 157}, "percent_of_heat_by_frequency_cm-1": {"0 to 25": 8, "25 to 50": 27, "50 to 75": 14, "75 to 100": 18, "100 to 125": 13, "125 to 150": 8, "150 to 175": 4, "175 to 200": 2, "200 to 225": 1, "over 225": 5}, "percent_of_heat_by_branch": {"1": 27, "2": 31, "3": 27, "4": 3, "5": 4, "6": 1, "7 to 18": 7}, "modes_that_carry_the_most_heat": [{"branch": 3, "at": "q = (1/15, 0, 0)", "equivalent_wavevectors": 6, "frequency_cm-1": 39, "speed_km_per_s": 5.7, "lifetime_ps": 25, "percent_of_heat": 3.0}, {"branch": 3, "at": "q = (1/15, 0, 1/3)", "equivalent_wavevectors": 6, "frequency_cm-1": 40, "speed_km_per_s": 5.6, "lifetime_ps": 24, "percent_of_heat": 2.3}, {"branch": 3, "at": "q = (0, 1/15, 1/3)", "equivalent_wavevectors": 6, "frequency_cm-1": 39, "speed_km_per_s": 5.6, "lifetime_ps": 22, "percent_of_heat": 2.0}, {"branch": 2, "at": "q = (1/15, 0, 0)", "equivalent_wavevectors": 6, "frequency_cm-1": 22, "speed_km_per_s": 3.3, "lifetime_ps": 35, "percent_of_heat": 1.4}, {"branch": 3, "at": "q = (1/15, 0, 2/3)", "equivalent_wavevectors": 6, "frequency_cm-1": 41, "speed_km_per_s": 5.3, "lifetime_ps": 21, "percent_of_heat": 1.3}, {"branch": 3, "at": "q = (0, 1/15, 2/3)", "equivalent_wavevectors": 6, "frequency_cm-1": 40, "speed_km_per_s": 5.3, "lifetime_ps": 18, "percent_of_heat": 1.1}, {"branch": 3, "at": "q = (1/15, 1/15, 1/3)", "equivalent_wavevectors": 12, "frequency_cm-1": 67, "speed_km_per_s": 5.3, "lifetime_ps": 8.4, "percent_of_heat": 1.1}, {"branch": 3, "at": "q = (0, 0, 1/3)", "equivalent_wavevectors": 2, "frequency_cm-1": 12, "speed_km_per_s": 2.9, "lifetime_ps": 180, "percent_of_heat": 1.1}], "heat_capacity_weighted_anharmonic_linewidth_percent_of_frequency": 2.8, "cubic_forces_at_classical_thermal_displacements_percent_of_harmonic": 21, "four_phonon_percent_of_heat_carrying_phonons_scattering": 8, "tunnelling_percent_of_conductivity": 3}, "structure": {"cell": {"a": 3.782, "c": 27.903}, "sites": [["Y", "6c", 0, 0, 0.2178], ["O", "6c", 0, 0, 0.1364], ["Cl", "6c", 0, 0, 0.387]], "relaxed_in": "r²SCAN+rVV10", "starting_structure": "a calculated one from the Materials Project"}, "ground_state": {"method": "r²SCAN+rVV10", "program": "dft", "energy_above_hull_meV_per_atom": 0, "magnetic_order": "none"}, "notes_on_the_results": {"notes": ["The conductivity would be 10% higher without four-phonon scattering, and 3% lower in the relaxation-time approximation.", "Our own correction for the longest sound waves, which phono3py's mesh samples poorly, gives 6% of the conductivity.", "Tunnelling isn't calculated again for the mean values without four-phonon scattering, with one isotope of each element and in grains, but is held at 0.17 W/(m K).", "By the fitted force constants, the lowest optical mode at Γ is 106 cm⁻¹, moving the atoms mostly perpendicular to c, with 53% of its kinetic energy on Y and 44% on Cl; and the lowest mode of the waves that double the cell, at q = (0, 0, 3/2), is 17 cm⁻¹, moving the atoms mostly perpendicular to c, with 65% of its kinetic energy on Y, 24% on Cl and 11% on O. Under 40 cm⁻¹ the fit can be off by tens of cm⁻¹, and can hide a weak instability.", "A separate calculation of its harmonic spectrum, by frozen waves, found no imaginary mode at its own wavevectors."]}, "run_times": {"this_property": ["Drawing of randomly displaced supercells: 1 s on 4 vCPUs (Intel Xeon).", "r²SCAN+rVV10 single point, 126 runs: from 6 s (24 atoms, 8 k-points) to 20 s (30 atoms, 2×2×2 k-mesh) on 4 vCPUs (AMD EPYC), summing to 27 min.", "r²SCAN+rVV10 single point, 2 runs (30 atoms, 12 k-points): 8 to 10 s each on 16 vCPUs (AMD EPYC).", "r²SCAN DFPT permittivity and Born charges with their ground state (6 atoms, 100 k-points, further k-points of its own for the field's response): 20 s on 4 vCPUs (AMD EPYC).", "phono3py and FourPhonon, phonon Boltzmann transport with three-phonon scattering and randomly sampled four-phonon processes, after a fit of force constants to given forces (6 atoms, 2,025 three-phonon q-points): 2.8 min on 16 vCPUs (AMD EPYC).", "Together these used 2.6 vCPU-hours."]}}